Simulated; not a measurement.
{"formula": "Cs4SnGe3Cl12", "space_group": "Im-3m", "property": "band gap", "method": {"name": "HSE06, without phonons or spin–orbit coupling, but for the values that name the coupling", "program": "dft", "known_error": "In our tests on 31 oxides and halides of Zn, Cd, Ga, In, Ge, Sn or Sb, HSE06's gap was nearly always narrower than the measured one, by 0.55 eV on average."}, "notes": ["Whether the gap is direct is left open, since the calculated cell is nearly 4 copies of a smaller one, whose bands it folds together.", "The change that spin–orbit coupling makes to the gap is from HSE06 made self-consistent with it.", "If this is a halide perovskite, its gap with the coupling is far too narrow: in our tests by 0.5 eV with germanium, and in static cubic cells by 1.1 to 2.1 with tin and 1.5 with lead."], "values": {"band_gap_eV": 1.18, "gap_type": null, "least_direct_gap_eV": null, "band_gap_with_spin_orbit_eV": 0.99}, "structure": {"cell": {"a": 10.613}, "sites": [["Cs", "8c", 0.25, 0.25, 0.25], ["Sn", "2a", 0, 0, 0], ["Ge", "6b", 0, 0.5, 0.5], ["Cl", "12d", 0.25, 0, 0.5], ["Cl", "12e", 0.2571, 0, 0]], "relaxed_in": "r²SCAN+rVV10", "starting_structure": "a calculated one from the Alexandria database"}, "ground_state": {"method": "r²SCAN+rVV10", "program": "dft", "energy_above_hull_meV_per_atom": 41, "band_gap_eV": 0.78, "band_gap_with_spin_orbit_eV": 0.59, "magnetic_order": "none"}, "run_times": {"this_property": ["HSE06 single point with band energies (20 atoms, 3×3×3 k-mesh, bands at 2 k-points): 40 s on 16 vCPUs (Intel Xeon).", "HSE06 single point (20 atoms, 2×2×2 k-mesh): 12 s on 16 vCPUs (Intel Xeon).", "HSE06+SOC single point (20 atoms, 2×2×2 k-mesh): 99 s on 16 vCPUs (AMD EPYC).", "Together these used 40 vCPU-minutes."]}}